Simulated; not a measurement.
{"film": "amorphous In–Ga–Zn oxide (In:Ga:Zn = 1:3:2)", "defect": "a doubly ionised oxygen vacancy", "series": "Oxygen vacancies in whole cells of amorphous In–Ga–Zn oxides, from film to film", "method": "Plane-wave PAW DFT in our DFT code, at the one k-point (¼, ¼, ¼) and at the film's own fixed lattice. r²SCAN found the structures, with the middle of a smooth cutoff at 330 eV in the searches and then at 540 eV. HSE06, DD-PBE0 and HISS are single points at those structures, at 510 eV. DD-PBE0 has 1/ε∞ = 0.294 of exact exchange, by the film's calculated ε∞, and HISS is a double range-separated hybrid. An even number of electrons was relaxed without spin, and then tested for a lower magnetic state in r²SCAN, but not in the hybrids. \"HSE06, relaxed\" has each structure converged again in HSE06. The search alone was at the k-point (½, ½, ½). A site is named by the metals about its O in the perfect film. A vacancy's site is the O's place that is left over when all O are matched to those by the least movement. The vacancy was relaxed at every O, and again with each near O halfway into it. Further starts came from a learned potential, which relaxed nine hard shakes at every O, and annealed the 16 lowest sites for 16 ps at up to 900 K. The neutral vacancy was relaxed at every O and about the lowest ionised forms, with metals drawn together, but had no anneal of its own, which may raise the level. A neutral form counts only if it keeps its electrons, though one that gives them to the conduction band may lie lower. A minimum or a hop wasn't kept if its atoms that move over 0.5 Å (16 or more, for a neutral form) form a chain across the cell, and so join their own images. A glass can relax for good when it's disturbed. So at low or limiting minima the defect was undone and the film relaxed, and any gain of over 0.05 eV was added back there, and at each minimum that is nearer to that film than to the first. That test can miss a gain, so a low site may still owe some of its depth to one. It can also find a gain that a form hadn't taken, which puts that form too high. A vacancy's O was put back in its own place and in other holes, 24 of them for the lowest sites. A minimum's chain across the cell was counted from the first film. But once the search had ended, up to two refused minima of charge +2 were tested further, if they lay over 0.05 eV under the lowest and had no chain as counted from a film that had relaxed for good. Each was kept if it stayed that low after more tests for a gain, and also after allowing for its change against plain vacancies in a cell four times as large. A gain that those tests found was also added back at any kept minimum that is nearer to its film than to every earlier one. The table's energies are r²SCAN single points at 540 eV on the search's structures. An O's lowest minimum may also be one that the search for hops came upon, and the low sites were searched hardest. The cell's lowest were relaxed again at 540 eV. A linear fit of ours, of the hybrids' energies to interatomic distances, then picked any further minima of charge +2 that a hybrid might put under the lowest, and up to three of those were converged too. One was passed over if it lay in another relaxed film, or if its own or a neighbour's undoing showed a gain in r²SCAN, or by that fit one of over half its depth in a hybrid. No value is the fit's. A formation energy has the Fermi level at the same method's conduction edge, with the atoms at rest, counts O from ½O₂ and H from ½H₂, and has Kumagai and Oba's correction for a charge's images, as the mean over the cell's converged structures at that charge. The level is the Fermi level at which the lowest forms that were found at the two charges tie, wherever they lie in the cell. It's counted from that edge, so one in the gap is negative. Lengths, charges and harmonic wavenumbers are r²SCAN's. In, Ga and Zn count as bonded to O within 2.65, 2.35 and 2.5 Å, and to H within 2.45, 2.2 and 2.25. A bond to O is broken or made if it passes that by 0.15 Å on both sides.", "film's_making": "The film is modelled by 8 cubic, periodic and stoichiometric cells of 168 atoms, with no surface and no hydrogen of their own. A learned potential cooled each from a melt, at 10 K/ps from 1,900 to 700 K, at no pressure. r²SCAN relaxed the cells to zero pressure, though a cube keeps a shear stress of about 1 GPa, and aged them: it put a vacancy (neutral, and +2) or a proton at each O, or a hydride beside each metal atom, relaxed, undid that and relaxed again, and kept any form that was over 0.04 eV lower with no O–O or metal–metal bond. A wider search can still find lower ones. A sputtered or ALD film isn't made so, and its structure may differ.", "known_errors": "In six cells of different compositions, r²SCAN's search for the ionised vacancy went on with more starts at every O, about 65% more hops and a longer anneal at 1,000 K, which lowered the lowest site in two, by 0.05 and 0.15 eV (2 and 10% of the long-range barrier). None of those cells was of lowered density. A minimum that is nearer to several relaxed films than to the first takes the greatest of their gains, which may be too much. At the search's own sites every method takes r²SCAN's gain, which the lowest has in about a third of the cells. Some of a site's depth in a hybrid may be a gain of the film's that r²SCAN lacks. The remaining tests were of defects at single sites in such films. Forms in five compositions were relaxed again in cells eight times as large, in r²SCAN at the lower cutoff and with no new search. Some bare vacancies then gave their electrons to the band, and fell by 0.4 to 1.5 eV (30% of r²SCAN's gap or more), so the small cell can hold forms that a film wouldn't. They were all three neutral ones whose filled level lay within 0.3 eV of the conduction edge, three of 13 from there to 0.7, and seven of nine at +1 within 0.6, but none of 13 deeper forms. With electrons kept at the defect, 39 levels moved by 0.05 eV (root mean square; 4% of that gap), and 81 formation energies by 0.06, but 20 others, in which more than five atoms move over 0.5 Å, by 0.18 (15%). At the same structures, 16 r²SCAN levels differed in VASP by 0.04 eV, and 40 formation energies by 0.07 (root mean squares; 3 and 5% of the gap). From each method's conduction edge, 29 levels lay on average 0.57 eV higher in r²SCAN than in the RPA with G₀W₀'s edge, and 0.40 higher in HSE06 (19 and 14% of G₀W₀'s gap). DD-PBE0's and HISS's differed from the RPA's by 2 and 5% of it (root mean squares), though their gaps are 17% wider.", "lab_check": "We found no measured thermodynamic level or formation energy of this defect in an amorphous film, so those and their trends with composition are unchecked. In crystalline ZnO, each method makes the vacancy deep, with no stable +1 charge, as is observed. Its filled level's depth there was 32% (1.0 eV) less than its absorption peak's energy in HSE06, which misses our bar of 0.8 eV, and 9 to 11% less in DD-PBE0 and HISS. With no bar set, 53 neutral vacancies' filled levels in amorphous InGaZnO₄ were compared with the mean optical depths of states in two sorts of transistor, which were put down to vacancies only by comparison with DFT. On average HSE06's were 17 and 31% too shallow, DD-PBE0's 36 and 13% too deep, and HISS's within 15%. HSE06's gap of amorphous InGaZnO₄ is 21% under measured ones, and DD-PBE0's and HISS's are 8 to 9% over.", "cell": {"name": "cell 5", "atoms": "In12 Ga36 Zn24 O96", "side_Å": 12.89, "film's_density_g/cm³": 5.48, "defects_per_cm³": "5e+20"}, "table_in_r²SCAN": {"columns": "the O that was taken out and its metals; after a plain relaxation, the O whose place is vacant, the furthest move of an atom in Å and the energy; and the energy of the lowest minimum that was found with the first O's place vacant. Energies are in eV, over the table's lowest.", "rows": ["72 GaZn2 72 1.5 0.97 0.97", "73 InGa2 73 0.9 1.12 0.24", "74 InGa2Zn 74 0.8 1.98 1.87", "75 InGaZn 75 0.9 2.01 2.01", "76 InGaZn2 76 1.7 1.04 0.61", "77 Ga2Zn 77 1.1 1.94 0.49", "78 InGaZn2 78 0.4 2.28 1.26", "79 InGa2Zn 79 1.0 0.62 0.62", "80 InGa2 163 1.8 0.91 1.34", "81 InGaZn2 81 0.7 1.36 1.15", "82 Ga2Zn 82 1.0 2.08 2.08", "83 Ga2Zn2 83 0.6 1.11 1.03", "84 InGaZn 84 1.2 2.61 2.61", "85 Ga2Zn 85 1.4 1.16 1.16", "86 In2GaZn 86 1.1 2.21 2.21", "87 InGaZn 87 1.8 0.84 0.84", "88 Ga2Zn 88 1.3 2.37 2.37", "89 Ga3 89 1.3 4.00 4.00", "90 InGaZn 90 0.9 0.62 0.34", "91 Ga3Zn 91 0.9 1.30 1.22", "92 InGa2 92 1.1 2.21 1.70", "93 Ga2Zn 93 1.3 2.46 2.14", "94 Ga2Zn 94 1.2 2.30 2.30", "95 Ga2Zn 95 0.8 1.79 1.79", "96 InGa2 96 1.2 1.14 1.13", "97 In2Ga2 136 1.7 0.72 1.79", "98 InGaZn2 98 1.0 0.79 0.63", "99 In2Ga 99 1.2 1.52 1.52", "100 InGa2 100 1.2 1.87 0.86", "101 Ga2Zn 101 1.2 2.49 2.49", "102 Ga2Zn 102 1.1 2.34 2.34", "103 In2Zn2 103 0.9 1.04 0.95", "104 Ga2Zn 104 1.2 1.28 1.22", "105 In2Zn 105 0.6 0.99 0.99", "106 InGa2Zn 131 1.6 0.30 0.64", "108 In2Ga2 108 1.3 1.77 1.77", "109 InGa2 157 2.4 0.93 3.57", "110 InGaZn 110 0.9 2.67 2.29", "111 InZn2 111 1.2 0.36 0.35", "112 Ga2Zn2 112 1.0 1.16 1.00", "113 Ga2Zn 113 1.2 1.64 1.62", "114 In2Ga 114 0.5 0.99 0.80", "115 Ga2Zn 98 1.8 0.79 0.90", "116 GaZn2 116 1.0 1.11 0.00", "117 InGaZn2 117 1.7 2.65 2.65", "118 Ga2Zn 118 1.2 2.96 2.96", "119 InGaZn2 119 0.9 0.91 0.66", "120 GaZn3 120 0.6 2.35 1.04", "121 InGa2 121 0.9 2.12 1.33", "122 InGa2 122 0.6 4.01 4.01", "123 InGa2 123 1.1 2.10 0.93", "124 Ga2Zn 124 0.7 2.33 2.33", "125 In2GaZn 125 1.3 1.32 0.53", "126 Ga3 126 0.7 1.27 1.07", "127 Ga2Zn2 127 0.9 2.31 2.03", "128 In2Ga 128 0.5 3.00 2.34", "129 InGaZn2 121 1.9 1.50 1.83", "130 InGa2 130 0.9 2.56 2.40", "131 Ga2Zn 131 1.0 0.30 0.22", "132 Ga2Zn 132 0.9 2.08 2.08", "133 In2GaZn 133 1.5 1.85 1.85", "134 InGaZn2 134 1.0 2.91 2.91", "135 InGa2 135 0.9 3.02 2.36", "136 Ga3 136 0.9 1.09 0.30", "137 Ga2Zn 137 1.3 0.61 0.42", "138 In3Zn 138 1.4 1.41 1.41", "139 InGaZn 139 1.0 1.39 1.34", "140 Ga2 140 1.3 0.24 0.21", "141 Ga2Zn 141 0.9 1.42 0.94", "142 Ga3 142 1.0 2.10 1.80", "143 Ga3 121 1.7 2.43 none", "144 InGaZn 144 0.9 1.96 1.96", "145 InGaZn 167 1.6 1.49 3.01", "146 InGaZn 146 1.3 1.63 1.63", "147 In2Ga 147 1.2 2.03 2.03", "148 GaZn3 148 1.1 1.96 1.96", "149 Ga2Zn 149 1.2 2.92 2.92", "150 GaZn2 150 0.6 2.51 2.11", "151 InGaZn2 151 1.1 2.42 1.80", "152 InZn3 152 0.5 1.83 1.83", "153 GaZn2 153 0.8 1.78 1.78", "154 InGaZn 154 1.7 1.43 1.43", "155 Ga2Zn 155 0.5 2.63 1.86", "156 InGa2 156 0.7 2.76 2.76", "157 GaZn3 157 0.7 0.93 0.93", "158 Ga2Zn2 136 2.4 0.72 2.17", "159 In2Ga 159 1.0 2.25 0.73", "160 Ga3 160 1.1 2.99 2.93", "161 Ga3Zn 90 1.6 0.99 1.10", "162 Ga2Zn 162 0.7 1.27 0.67", "163 InGa2 163 1.0 2.07 0.91", "164 Ga2Zn 164 0.9 2.25 1.60", "165 Ga2Zn 165 0.7 3.59 3.21", "166 Ga2Zn 166 1.0 2.50 0.76", "167 Zn4 167 0.8 0.81 0.37"], "after_a_plain_relaxation": {"mean_eV": 1.76, "standard_deviation_eV": 0.82, "mean_by_metals_eV": {"InGa2Zn": "0.97 at 3 sites", "Ga2Zn2": "1.32 at 4 sites", "GaZn2": "1.59 at 4 sites", "InGaZn": "1.67 at 10 sites", "GaZn3": "1.75 at 3 sites", "InGaZn2": "1.76 at 9 sites", "In2GaZn": "1.79 at 3 sites", "In2Ga": "1.96 at 5 sites", "Ga2Zn": "1.98 at 24 sites", "InGa2": "2.06 at 13 sites", "Ga3": "2.31 at 6 sites"}}}, "O_whose_plain_relaxation_failed_or_spanned_the_cell": {"InGaZn": 1}, "cell's_gap_eV": {"r²SCAN": 1.63, "HSE06": 2.81, "DD-PBE0": 3.96, "HISS": 3.77, "HSE06, relaxed": 2.85}, "lowest_at_charge_+2": [{"site": "O 116 (GaZn2)", "its_metals_in_the_perfect_film_(and_how_many_O_each_has)": "Ga at 1.83 Å (4 O), Zn at 1.95 Å (4 O), Zn at 1.95 Å (4 O)", "film's_change": {"furthest_move": "O by 2.14 Å", "move_over_0.5_Å": "6 O, 1 Ga and 3 Zn", "bonds_broken": "1 In–O, 2 Ga–O and 2 Zn–O", "bonds_made": "2 In–O, 4 Ga–O and 4 Zn–O"}, "atoms_within_3.5_Å_xyz": "O -1.32 2.07 -0.11; Zn -2.59 0.43 -0.03; O 0.90 -2.64 0.48; Zn 1.67 -0.93 -2.15; O -0.06 -1.38 -2.63; O -0.34 -1.27 2.73; O -2.68 -0.26 -1.74; Ga -0.60 2.59 -1.80; Ga -0.53 2.81 1.47; Zn 1.19 -0.01 2.99; O 0.54 1.83 2.62; Ga 2.61 -1.89 0.76; O 2.71 -0.55 1.98; O -2.15 -2.65 0.03; O -2.94 0.34 1.77; O 3.08 -1.29 -0.92; O 1.26 2.66 -1.87", "formation_energy_eV": {"r²SCAN": 2.59, "HSE06": 2.91, "DD-PBE0": 3.87, "HISS": 3.86, "HSE06, relaxed": 2.95}}, {"site": "O 116 (GaZn2)", "its_metals_in_the_perfect_film_(and_how_many_O_each_has)": "Ga at 1.83 Å (4 O), Zn at 1.95 Å (4 O), Zn at 1.95 Å (4 O)", "film's_change": {"furthest_move": "O by 2.13 Å", "move_over_0.5_Å": "7 O, 1 Ga and 4 Zn", "bonds_broken": "2 In–O, 2 Ga–O and 3 Zn–O", "bonds_made": "2 In–O, 4 Ga–O and 5 Zn–O"}, "atoms_within_3.5_Å_xyz": "O -1.27 1.98 -0.09; Zn -2.60 0.42 -0.01; O 0.90 -2.60 0.48; Zn 1.65 -0.93 -2.16; O -0.08 -1.52 -2.54; O -0.37 -1.26 2.71; Ga -0.59 2.48 -1.81; O -2.67 -0.21 -1.75; Ga -0.55 2.79 1.47; Zn 1.17 0.00 2.99; O 0.53 1.84 2.63; Ga 2.61 -1.87 0.77; O 2.70 -0.54 2.00; O -2.20 -2.61 0.01; O 3.07 -1.30 -0.93; Ga -1.47 -0.41 -3.14", "formation_energy_eV": {"r²SCAN": 2.59, "HSE06": 2.91, "DD-PBE0": 3.88, "HISS": 3.85, "HSE06, relaxed": 2.95}}], "lowest_at_charge_0,_from_214_starts": [{"site": "O 90 (InGaZn)", "trapped_electrons": {"of_the_highest_filled_level": "In with 4 O has 42% (and gains 1.06 e)"}, "film's_change": {"furthest_move": "O by 1.16 Å", "move_over_0.5_Å": "14 O, 2 In, 3 Zn and 2 Ga", "bonds_broken": "4 In–O, 3 Ga–O and 4 Zn–O", "bonds_made": "2 In–O, 3 Ga–O and 5 Zn–O"}, "atoms_within_3.5_Å_xyz": "In -0.51 0.22 1.01; O 2.02 0.22 0.39; Zn 1.66 -1.80 0.58; O 1.33 -1.06 -2.02; Ga 2.24 0.39 -1.46; O 0.84 -1.20 2.40; Zn -0.59 2.04 -1.93; Zn -1.48 -2.60 0.06; O -1.22 0.43 -2.82; O -0.24 1.79 2.56; O 1.43 1.91 -2.03; O 0.33 -3.15 0.43; O -1.73 -2.01 -1.80; O -2.02 -1.75 1.77; O -1.30 3.19 -0.50", "formation_energy_eV": {"r²SCAN": 2.7, "HSE06": 2.55, "DD-PBE0": 2.7, "HISS": 3.19, "HSE06, relaxed": 2.53}}, {"site": "O 78 (InGaZn2)", "trapped_electrons": {"of_the_highest_filled_level": "Ga with 3 O has 25% (and gains 0.80 e), Zn with 3 O has 18% (and gains 0.36 e)", "closest_of_those_metals": "Ga–Zn at 2.46 Å, against 3.27 in the perfect film"}, "film's_change": {"furthest_move": "Zn by 0.47 Å"}, "atoms_within_3.5_Å_xyz": "Ga -0.63 1.25 0.45; Zn -1.01 -0.89 -0.70; Zn 1.26 -1.50 1.17; O 0.69 2.21 -0.59; O -0.04 -2.43 0.02; O 2.39 0.14 1.18; In 2.41 0.90 -0.78; O -0.02 1.83 2.23; O -0.47 -1.43 -2.58; O 2.44 -1.08 -1.39; O -1.87 2.53 -0.41; O 0.39 -1.07 2.99; O -2.99 -1.12 -0.48; Ga 1.28 -1.94 -2.53", "formation_energy_eV": {"r²SCAN": 2.99, "HSE06": 2.81, "DD-PBE0": 2.91, "HISS": 3.22, "HSE06, relaxed": 2.81}}], "level_(+2/0)_from_the_conduction_edge_eV": {"r²SCAN": 0.06, "HSE06": -0.18, "DD-PBE0": -0.59, "HISS": -0.33, "HSE06, relaxed": -0.21}, "methods_agree_on_its_sign": false, "notes": ["The defect was undone at 51 minima of charge +2, and gains of up to 0.22 eV were added back at 9 of all 610."], "run_times": ["rough r²SCAN relaxations of a search, in our DFT code, 118 runs (167 atoms): 320 to 1,083 s each on 4 vCPUs (AMD EPYC, Intel Xeon).", "relaxations with a learned potential, and not DFT, 2 runs (167 atoms): 82 to 91 s each on one shared H100.", "anneals by molecular dynamics, and relaxations with a learned potential, and not DFT, 2 runs (167 atoms): 147 to 275 s each on one shared H100.", "r²SCAN single points at the search's sites, with the search for lower states, in our DFT code, 7 runs (167 atoms): 1,262 to 4,509 s each on 8 vCPUs (AMD EPYC, Intel Xeon).", "r²SCAN relaxation and single point, in our DFT code, 7 runs (167 to 168 atoms): 173 to 415 s each on 8 vCPUs (AMD EPYC, Intel Xeon).", "single points in HSE06, DD-PBE0, HISS, with the search for lower states, in our DFT code, 6 runs (167 atoms): 41 to 53 s each on one H100.", "HSE06 relaxation and single point, in our DFT code, 3 runs (167 atoms): 23 to 25 s each on one H100.", "single points in HSE06, DD-PBE0, HISS, with the search for lower states, in our DFT code (168 atoms): 50 s on one H200.", "HSE06 relaxation and single point, in our DFT code (168 atoms): 25 s on one H200.", "rough r²SCAN relaxations of a search, in our DFT code (168 atoms): 69 s on 8 vCPUs (AMD EPYC).", "single points in r²SCAN, HSE06, DD-PBE0, HISS, with the search for lower states, in our DFT code (168 atoms): 118 s on one H200.", "single points in HSE06, with the search for lower states, in our DFT code (168 atoms): 45 s on one H100.", "single points in HSE06, DD-PBE0, HISS, with the search for lower states, in our DFT code, 11 runs (167 atoms): 586 to 1,329 s each on 16 vCPUs (AMD EPYC, Intel Xeon).", "HSE06 relaxation and single point, in our DFT code, 3 runs (167 atoms): 458 to 830 s each on 16 vCPUs (AMD EPYC).", "the whole cell's rough r²SCAN force constants, by finite differences, in our DFT code, 9 runs (167 atoms): 5,949 to 15,355 s each on 4 vCPUs (AMD EPYC, Intel Xeon).", "r²SCAN saddle search and single point, in our DFT code, 11 runs (167 atoms): 189 to 419 s each on 8 vCPUs (AMD EPYC, Intel Xeon).", "HSE06 saddle search and single point, in our DFT code, 8 runs (167 atoms): 640 to 1,966 s each on 16 vCPUs (AMD EPYC, Intel Xeon).", "the whole cell's rough r²SCAN force constants, by finite differences, in our DFT code, 5 runs (167 atoms): 127 to 181 s each on one H100.", "the molecule O₂ in each method, in our DFT code (2 atoms): 68 s on one H200.", "HSE06 saddle search and single point, in our DFT code, 3 runs (167 atoms): 30 to 32 s each on one H100."]}